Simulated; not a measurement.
{"formula": "Ba3N", "space_group": "P6_3/mcm", "property": "vacancy", "of": {"defect": "Ba vacancy", "charge": 0}, "method": {"name": "r²SCAN+rVV10 supercell, relaxed in a fixed cell", "program": "dft", "known_error": "In 25 pure metals the vacancy's energy was 0.3 eV from the measured one on average and up to 1.1 eV off; no alloy or metallic compound was checked, and of magnetic compounds only two oxides, whose O vacancies were 0.3 and 0.9 eV too high."}, "notes": ["It is in a supercell of 48 atoms that repeats every 13.3 Å.", "Its cell was run without spin, so no moment was looked for.", "In the compound the chemical potential of Ba is at most its element's, and wherever it is lower, the vacancy costs less by as much."], "caution": "The crystal's structure or ground state is in some doubt; see the notes after the results.", "structure": {"cell": {"a": 7.69, "c": 6.995}, "sites": [["Ba", "6g", 0.2696, 0, 0.25], ["N", "2b", 0, 0, 0]], "relaxed_in": "r²SCAN+rVV10", "starting_structure": "a calculated one from the Materials Project"}, "values": {"formation_energy_with_its_atom_put_in_its_element_eV": 1.1, "the_same_with_no_atom_moved_eV": 2.01, "element_as": "bcc Ba (space group Im-3m)", "change_of_net_moment_muB": null}, "ground_state": {"method": "r²SCAN+rVV10", "program": "dft", "energy_above_hull_meV_per_atom": 0, "magnetic_order": "none"}, "notes_on_the_results": {"notes": ["Relaxing moves the nearest atoms: 2 N by 0.33 Å outwards.", "A learned potential (PET-OMat) gave DFT its first guess, and found no other low minimum by pushing the atoms around this vacancy. From the undistorted crystal, DFT reached the same energy.", "The remaining notes are on the crystal's structure and ground state.", "No moments are counted, by the atomic spheres and the net moment, but the run that gives the ground state's energy is spin-polarised, which the real crystal may not be. Its spin density's absolute value adds up to 0.17 μB per atom. Other results here may be for a state without spin."]}, "run_times": {"this_property": ["The learned potential PET-OMat, relaxations of a supercell with a vacancy (47 atoms, 1 defect position): 46 s on 16 vCPUs (AMD EPYC).", "r²SCAN+rVV10 relaxation in a fixed cell, 3 runs (2×2×2 k-mesh, 5 steps): from 32 s to 42 s (both of those: 47 atoms) on 16 vCPUs (AMD EPYC), summing to 1.9 min.", "r²SCAN+rVV10 single point, 3 runs: from 8 s (8 atoms, 750 k-points) to 2.3 min (47 atoms, 5×5×5 k-mesh) on 16 vCPUs (AMD EPYC), summing to 2.8 min.", "r²SCAN+rVV10 single point (8 atoms, 48 k-points): 8 s on 4 vCPUs (AMD EPYC).", "Together these used 87 vCPU-minutes.", "Its runs, timed or not, include those on the perfect crystal, but not any shared ones behind its element's energy."]}}